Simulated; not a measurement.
{"formula": "U2H2IBr3", "space_group": "P3m1", "property": "electric field gradients and quadrupole couplings", "method": {"name": "r²SCAN+rVV10", "program": "dft", "known_error": "In our tests on 74 crystals, none a known magnet or with a U, 83 quadrupole couplings lay typically 10% from the measured ones, but small ones can be far off, and in four salts with nearly degenerate d orbitals Fe's Mössbauer splittings were mostly 1.6 to 3 times too large."}, "notes": ["The gradients are for atoms at rest. Vzz is the tensor's principal value of largest size. A coupling is the size of eQVzz/h, for the isotope's tabulated quadrupole moment Q (Stone, IAEA, INDC(NDS)-0833, 2021). A site's number counts its element's sites in the structure's order.", "Spin–orbit coupling is left out, which can move the gradients at and beside U and I. In our tests it moved some heavy elements' by next to nothing, and Bi's in Bi₂Se₃ by over half.", "The gradients are those of the magnetic state, whose order, uneven filling of the orbitals or slight distortion can give a site a gradient or an asymmetry that the structure's symmetry forbids. Where it makes a site's atoms differ, the largest is given. An NQR line leaves out the hyperfine field of that order, which would split it.", "Our tests had no ²H.", "The remaining notes are on the crystal's structure and ground state.", "A partly filled 5f shell has several states in r²SCAN, and a calculation can end in one that is up to 0.1 eV per atom above the lowest, with another gap and another ranking of the magnetic orders.", "The ground state's moments on uranium are the spins alone, without the orbital moments that spin–orbit coupling brings. The real moments on uranium, and their order, may be quite different, or they may vanish.", "r²SCAN puts the filled 5f levels of uranium too high and the empty ones too low, so the real gap may be much wider than r²SCAN's, as it was by 1.5 to 2 eV in our tests of three dioxides. Spin–orbit coupling, which is left out, splits the 5f bands of uranium, and may change the band gap markedly.", "r²SCAN+rVV10 can choose the wrong magnetic order, or give one to a crystal that really has none."], "caution": "The crystal's structure or ground state is in some doubt; see the notes after the results.", "values": {"sites": {"U1": {"Vzz_1e21_V_per_m2": null}, "U2": {"Vzz_1e21_V_per_m2": null}, "H1": {"Vzz_1e21_V_per_m2": -0.42, "asymmetry": 0.0, "isotope": "2H", "quadrupole_coupling_size_MHz": 0.029, "highest_NQR_line_MHz": 0.022}, "H2": {"Vzz_1e21_V_per_m2": -0.41, "asymmetry": 0.0, "isotope": "2H", "quadrupole_coupling_size_MHz": 0.028, "highest_NQR_line_MHz": 0.021}, "I": {"Vzz_1e21_V_per_m2": 9.79, "asymmetry": 0.0, "isotope": "127I", "quadrupole_coupling_size_MHz": 163, "highest_NQR_line_MHz": 48.9}, "Br1": {"Vzz_1e21_V_per_m2": 2.44, "asymmetry": 0.03, "Vzz_axis": "along c", "isotope": "79Br", "quadrupole_coupling_size_MHz": 18.2, "highest_NQR_line_MHz": 9.09}, "Br2": {"Vzz_1e21_V_per_m2": 2.38, "asymmetry": 0.18, "Vzz_axis": "at 44° to its shortest bond (to U)", "isotope": "79Br", "quadrupole_coupling_size_MHz": 17.8, "highest_NQR_line_MHz": 8.93}, "Br3": {"Vzz_1e21_V_per_m2": 2.69, "asymmetry": 0.15, "Vzz_axis": "at 45° to its shortest bond (to U)", "isotope": "79Br", "quadrupole_coupling_size_MHz": 20.0, "highest_NQR_line_MHz": 10.1}}}, "structure": {"cell": {"a": 4.012, "c": 14.385}, "sites": [["U", "1a", 0, 0, 0], ["U", "1a", 0, 0, 0.4835], ["H", "1b", "1/3", "2/3", 0.4837], ["H", "1c", "2/3", "1/3", 0.9979], ["I", "1b", "1/3", "2/3", 0.8464], ["Br", "1b", "1/3", "2/3", 0.1346], ["Br", "1c", "2/3", "1/3", 0.3484], ["Br", "1c", "2/3", "1/3", 0.6189]], "relaxed_in": "r²SCAN+rVV10", "starting_structure": "a calculated one from the Open Quantum Materials Database"}, "ground_state": {"method": "r²SCAN+rVV10", "program": "dft", "energy_above_hull_meV_per_atom": 0, "magnetic_order": "antiferromagnetic"}, "notes_on_the_results": {"notes": ["In 10²¹ V/m², Vzz comes out as +18.1 (asymmetry 0.07) at U1 and +20.4 (asymmetry 0.00) at U2. That isn't given as a value, since the f shell may be partly filled, and this calculation can't be relied on for which of its orbitals are filled.", "By Löwdin's projections, Br1's p orbital along the axis of Vzz holds 1.74 electrons, and the two across it 1.76 each on average; Br2's p orbital along the axis of Vzz holds 1.74 electrons, and the two across it 1.76 each on average; Br3's p orbital along the axis of Vzz holds 1.74 electrons, and the two across it 1.76 each on average. These counts move charge from anions to cations, so they compare only between sites with like neighbours, and to about 0.03 electron. In our tests an imbalance of under 0.2 electron followed the gradient poorly.", "The remaining notes are on the crystal's structure and ground state.", "In its magnetic order, a distortion shifts atoms by up to 0.02 Å, which is averaged out in the structure that is given."]}, "run_times": {"this_property": ["r²SCAN+rVV10 single point with electric field gradients, 3 runs (16 atoms, 144 k-points, spin-polarised): 5.0 to 15 min each on 16 vCPUs (Intel Xeon), summing to 29 min.", "r²SCAN+rVV10 single point (16 atoms, 144 k-points, spin-polarised): 15 min on 16 vCPUs (Intel Xeon).", "Together these used 12 vCPU-hours."]}}